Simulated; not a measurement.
{"defect": "C in place of O", "place": "1.4 Å from the electrode's outer plane at interface 2", "stack": "orthorhombic Hf₀.₅Zr₀.₅O₂ between TiN(111) electrodes with 5.6 more O per nm²", "series": ["C in place of O, in a stack of orthorhombic Hf₀.₅Zr₀.₅O₂ between TiN(111) electrodes with 5.6 more O per nm², by its depth", "Impurities in place of O at interface 2, in a stack of orthorhombic Hf₀.₅Zr₀.₅O₂ between TiN(111) electrodes with 5.6 more O per nm², by the element", "C in place of O at the interface, for orthorhombic Hf₀.₅Zr₀.₅O₂ between electrodes, by the electrode"], "model": "The clean cell has 374 atoms and an area of 160 Å², with sides of 15.2 and 10.5 Å. It repeats the electrode and the oxide with no vacuum, so it's a shorted capacitor with two interfaces, whose outer planes of metal are 18.1 Å apart. The electrode is 7 atomic planes of rock-salt TiN(111), ending in Ti. It's strained by +1.6% and +1.3% in the plane, to fit the oxide, which has r²SCAN's lattice. The oxide has 9 O atoms beyond its formula for each interface. Its interior is polarised across the layers, from interface 2 towards interface 1, and its planes of Hf and Zr alternate. From interface 1 to 2, its planes of 12 cations have 20, 24, 25, 24, 24, 24 and 21 O atoms before, between and after them. The oxide's first layer at interface 1 is polarised the other way, which makes a head-to-head wall about 5 Å in, with an extra O atom. The learned potential PET-MAD annealed its faces from 2200 K, with springs that kept the electrode whole and the layers from mixing. r²SCAN took the lowest of 3 such stacks, tried 14 local disturbances on it (none of the last round lowered it by over 0.06 eV), and relaxed its atoms and period. It is one model, and a real interface has many structures. The Zr atoms at the head-to-head wall can trap electrons, which then count in the charge state of a defect beside them.", "method": "Plane-wave PAW DFT, with waves that fade out about a cutoff of 510 eV and end at 561, a shifted 2×2×1 k-mesh and 0.2 eV of Gaussian smearing, extrapolated to none. The meta-GGA r²SCAN relaxed all the atoms. The screened hybrid HSE06, the meta-GGA LAK and the GGA PBEsol are single points on its structures. Each functional's last run had a search for lower electronic states, and a free spin unless a note says otherwise. A hybrid gives the oxide the widest gap of these, and is the least suited to the metal. The learned potential PET-MAD relaxed 15 starts at this site. r²SCAN relaxed 3 of the resulting forms. Before r²SCAN's lowest form was chosen, another learned potential relaxed 64 distortions of the best so far, which gave no new form to try. The lattice is the clean stack's. Every formation energy includes r²SCAN's step to a 4×4×1 mesh, which is +0.02 eV. The oxide's band edges are its bulk's in the same functional, lined up by the potential at its inner atoms. The cell is neutral, so any charge on the defect comes from the electrodes, whose Fermi level sets it. Every value is for this cell's 6.3 × 10¹³ defects per cm², with no correction to a lone defect. Inside the oxide that density favours smaller charges, lowers a positive defect's levels and raises a negative one's. No value has vibrations or temperature.", "known_errors": "Against 10 measured barriers for electrons, in stacks with stoichiometric interfaces, HSE06 was 1.34 eV off on average (42% of their size), mostly too low. That failed our check, as it did no better between like cases than predicting no change. Against 8 measured barriers for electrons, in stacks with oxidised interfaces, HSE06 was 0.80 eV off on average (25% of their size), mostly too low. That failed our check, as it did no better between like cases than predicting no change. A defect's shift of the barrier had the measured sign in 9 of 9 cases in HSE06, as a median over sites, though 7 of those medians were under 0.1 eV. No formation energy or size of a shift was checked. Where this model's barriers differ from a real gate's, a defect inside the oxide can take another charge there, and its energy differs by about its charge times that. In r²SCAN, doubling the cell's area (at one k-point) lowered the formation energies of charged defects inside the oxide by 0.07 to 0.21 eV in HfO₂ (four cases, averaging 3.5% of their mean size) and by 0.4 to 0.5 eV in SiO₂ (three, 23%). It moved two in amorphous Al₂O₃ by −0.1 and +0.7 eV, the second of which had rebuilt the small cell's glass, and two at an interface by up to 0.06 eV. A harder search, from other random starts, agreed within 0.02 eV in 22 of 23 sampled cases, and lowered one O vacancy in a glass by 1.4 eV (23%). Both used only PET-MAD. Further starts from another learned potential lowered 5 of 50 cases by over 0.1 eV, by a median of 0.4 eV (19%) and up to 4.8, and the method says whether this case had those. No search annealed, so a lower form can still be missed, above all in a glass.", "notes": ["In LAK, r²SCAN and PBEsol the oxide's inner atoms hold a little charge at the Fermi level, in the tails of the electrode's states or in states of their own.", "The clean oxide has filled states of its own in its gap, 1.1 eV under the Fermi level in r²SCAN.", "With a free spin HSE06 makes a false magnet of this electrode (0.19 μB on its average atom), so its values here have no spin."], "conventions": "A formation energy exchanges atoms with graphite and O₂ molecules. A solid element has its r²SCAN structure and no spin. Edges and peaks count from the Fermi level, and the near atoms' places from the defect, with z rising through the oxide from interface 1 to 2. The barrier runs from the Fermi level to the oxide's conduction edge. The bands' shift fades towards a far electrode because the two are shorted. The barrier's shift follows that of the bands back to the nearer interface, and a positive one raises the electrode's effective work function. A peak is one in the density of Kohn–Sham states on the oxide's atoms near the defect, between −5 and +2.8 eV, and isn't a charge transition level. An orbital of both spins that lay wholly on those atoms would count as two states.", "the_site_in_the_clean_stack_in_r²SCAN": [{"atom": "O351", "bonds_angstrom": ["Ti 2.11", "Zr 2.12", "Ti 2.14", "Ti 2.26"], "bader_charge": -1.4}], "formation_energy_eV": {"HSE06": 4.08, "LAK": 4.39, "r²SCAN": 4.37, "PBEsol": 4.44}, "electron_barrier_of_the_clean_interface_eV": {"HSE06": 0.96, "LAK": 0.74, "r²SCAN": 0.75, "PBEsol": 0.64}, "shift_of_that_barrier_eV": {"HSE06": 0.13, "LAK": 0.12, "r²SCAN": 0.11, "PBEsol": 0.1}, "agreement_of_the_functionals": {"formation_energy": "the same sign in all, with a spread of 0.36 eV, or 8% of its mean size", "shift_of_the_barrier": "the same sign in all, with a spread of 0.03 eV, or 26% of its mean size"}, "relaxed_structure": {"r²SCAN": {"bonds_angstrom": {"C375": {"Ti11": 2.09, "Ti12": 2.11, "Zr339": 2.17, "Ti8": 2.17, "Zr342": 2.82}}, "largest_move_of_a_host_atom_angstrom": {"within 5 Å": 0.23, "beyond": 0.12}, "near_atoms_angstrom": {"C375": [0.0, 0.0, 0.0], "Ti11": [-0.06, -1.64, 1.28], "Ti12": [1.42, 0.82, 1.33], "Zr339": [-0.13, 1.68, -1.36], "Ti8": [-1.5, 0.85, 1.33], "Zr342": [2.2, -0.96, -1.48], "O316": [0.92, 0.04, -2.77], "O325": [-1.72, 0.71, -2.31], "O368": [2.98, -0.22, 0.24], "O355": [1.43, -2.65, 0.03], "N33": [1.45, -0.9, 2.51], "N30": [-0.05, 1.77, 2.48], "N29": [-1.57, -0.89, 2.49], "O369": [-1.56, -2.67, 0.08], "O366": [-1.58, 2.69, 0.06], "O373": [-3.11, -0.07, 0.21], "O356": [1.27, 2.86, -0.04]}}}, "electrons": {"HSE06": {"oxide_edges_nearest_the_defect_in_the_clean_stack_eV": {"valence": -4.61, "conduction": 0.96}, "those_edges_as_the_layer_of_defects_shifts_them_eV": {"valence": -4.52, "conduction": 1.05}, "peaks_that_it_adds_in_that_gap": [{"eV": -3.47, "state": "filled", "states_on_the_near_atoms": 3.2, "mostly_on": ["C375"]}, {"eV": 0.59, "state": "empty", "states_on_the_near_atoms": 0.5, "mostly_on": ["C375", "Zr339", "Zr342"]}], "bader_electrons_gained_by_the_electrode": -0.57, "bader_charges": {"C375": -1.95, "Ti11": 1.85, "Ti12": 1.81, "Zr339": 2.53, "Ti8": 1.84, "Zr342": 2.66}, "their_changes_from_the_clean_stack": {"Ti11": 0.01, "Ti12": -0.02, "Zr339": -0.18, "Ti8": -0.02, "Zr342": -0.02}, "shift_of_the_oxide's_bands_eV_by_distance_from_that_interface": {"4 Å": 0.09, "7 Å": 0.09, "9 Å": 0.08, "12 Å": 0.06, "15 Å": 0.04}}, "LAK": {"oxide_edges_nearest_the_defect_in_the_clean_stack_eV": {"valence": -3.83, "conduction": 0.74}, "those_edges_as_the_layer_of_defects_shifts_them_eV": {"valence": -3.76, "conduction": 0.82}, "peaks_that_it_adds_in_that_gap": [{"eV": -3.0, "state": "filled", "states_on_the_near_atoms": 3.2, "mostly_on": ["C375"]}], "bader_electrons_gained_by_the_electrode": -0.6, "bader_charges": {"C375": -2.01, "Ti11": 1.87, "Ti12": 1.83, "Zr339": 2.53, "Ti8": 1.86, "Zr342": 2.65}, "their_changes_from_the_clean_stack": {"Ti11": 0.01, "Ti12": -0.01, "Zr339": -0.17, "Ti8": -0.01, "Zr342": -0.02}, "spin_on_the_near_atoms_muB": 0.0, "shift_of_the_oxide's_bands_eV_by_distance_from_that_interface": {"4 Å": 0.08, "7 Å": 0.08, "9 Å": 0.07, "12 Å": 0.04, "15 Å": 0.03}}, "r²SCAN": {"oxide_edges_nearest_the_defect_in_the_clean_stack_eV": {"valence": -3.71, "conduction": 0.75}, "those_edges_as_the_layer_of_defects_shifts_them_eV": {"valence": -3.63, "conduction": 0.82}, "peaks_that_it_adds_in_that_gap": [{"eV": -2.88, "state": "filled", "states_on_the_near_atoms": 3.1, "mostly_on": ["C375"]}, {"eV": 0.44, "state": "empty", "states_on_the_near_atoms": 0.4, "mostly_on": ["C375", "Zr342"]}], "bader_electrons_gained_by_the_electrode": -0.52, "bader_charges": {"C375": -1.91, "Ti11": 1.81, "Ti12": 1.77, "Zr339": 2.49, "Ti8": 1.8, "Zr342": 2.61}, "their_changes_from_the_clean_stack": {"Ti11": 0.0, "Ti12": -0.02, "Zr339": -0.17, "Ti8": -0.02, "Zr342": -0.02}, "spin_on_the_near_atoms_muB": 0.0, "shift_of_the_oxide's_bands_eV_by_distance_from_that_interface": {"4 Å": 0.08, "7 Å": 0.08, "9 Å": 0.07, "12 Å": 0.04, "15 Å": 0.03}}, "PBEsol": {"oxide_edges_nearest_the_defect_in_the_clean_stack_eV": {"valence": -3.24, "conduction": 0.64}, "those_edges_as_the_layer_of_defects_shifts_them_eV": {"valence": -3.17, "conduction": 0.7}, "peaks_that_it_adds_in_that_gap": [{"eV": -2.6, "state": "filled", "states_on_the_near_atoms": 2.9, "mostly_on": ["C375"]}, {"eV": 0.38, "state": "empty", "states_on_the_near_atoms": 0.4, "mostly_on": ["C375", "Zr342", "Zr339"]}], "bader_electrons_gained_by_the_electrode": -0.47, "bader_charges": {"C375": -1.78, "Ti11": 1.71, "Ti12": 1.67, "Zr339": 2.37, "Ti8": 1.7, "Zr342": 2.5}, "their_changes_from_the_clean_stack": {"Ti11": -0.01, "Ti12": -0.03, "Zr339": -0.17, "Ti8": -0.03, "Zr342": -0.02}, "spin_on_the_near_atoms_muB": 0.0, "shift_of_the_oxide's_bands_eV_by_distance_from_that_interface": {"4 Å": 0.07, "7 Å": 0.07, "9 Å": 0.06, "12 Å": 0.03, "15 Å": 0.02}}}, "run_times": ["search of the defect's forms with the learned potential PET-MAD (374 atoms): 264 s on 16 vCPUs (AMD EPYC).", "relaxation with r²SCAN, 4 runs (374 atoms): 123 to 1,537 s each on 32 vCPUs (AMD EPYC, AMD EPYC 9755, Intel Xeon).", "single point with r²SCAN, 4 runs (374 atoms): 703 to 2,642 s each on 32 vCPUs (AMD EPYC, AMD EPYC 9755).", "relaxations with a learned potential, and not DFT (374 atoms): 17 s on one shared H100.", "single point with HSE06, 2 runs (374 atoms): 148 to 2,319 s each on one H200.", "run in the DFT code that needed a larger machine (374 atoms): 4,725 s on 60 vCPUs (Intel Xeon).", "single point with HSE06 (374 atoms): 144 s on one H100.", "single point with LAK, 2 runs (374 atoms): 1,137 to 2,953 s each on 32 vCPUs (AMD EPYC, AMD EPYC 9755).", "single point with PBEsol, 2 runs (374 atoms): 508 to 877 s each on 32 vCPUs (AMD EPYC)."]}